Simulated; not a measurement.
{"reaction": "GaCl2(hfac) → GaCl2 + hfac", "what": "Loss of hfac from dichloro(hexafluoroacetylacetonato)gallium as a radical, in the gas", "ligands": {"hfac": "hexafluoroacetylacetonato"}, "about": "Each species is calculated as one uncharged molecule in vacuum, in its lowest form found, whatever its form in a real solid, liquid or vapour. Molecules are chosen to fill series, and some have never been made.", "series": ["Loss of hfac from MCl2(hfac) as a radical, in the gas", "Loss of X from GaCl2X as a radical, in the gas", "Loss of hfac from Ga(hfac)Z2 as a radical, in the gas"], "method": {"program": "The DFT code, in Gaussian basis sets, with all electrons and scalar relativity (X2C).", "structures": "Shapes, conformers and spins were searched with the learned potential OrbMol-v2. The lowest few of each spin were then relaxed in PBE0-D3(BJ), which also gave the harmonic vibrations. That used x2c-TZVPPall on C and H, and the energies' basis on other atoms.", "energies": "Single points on those structures, each with a search for lower electronic states, in x2c-TZVPPall (quadruple zeta from K on) with added diffuse functions, and with no counterpoise correction. Open shells are unrestricted, and so is a singlet where that lowers it. Each species has the spin that is lowest in ωB97M-V, which is the main method. ωB97M(2) is a double hybrid.", "CCSD(T)": "On restricted Hartree–Fock orbitals, in x2c-TZVPPall, plus MP2's change on going to x2c-QZVPPall with added diffuse functions. Hf to Hg instead have cc-pwCVTZ-PP and cc-pwCVQZ-PP, with core potentials. The valence is correlated, with any shells just under it, and the rest is frozen. It isn't extrapolated to a complete basis.", "thermal_terms": "An ideal gas at 1 bar, of rigid rotors with PBE0-D3(BJ)'s unscaled harmonic vibrations. The entropy of modes under about 100 cm⁻¹ is damped by Grimme's formula. Only one conformer counts, so entropies and free energies of floppy molecules are rough. All the methods share these terms, and the spin–orbit shift.", "charges_and_bond_orders": "Intrinsic charges and spin populations come from the DFT code's own form of intrinsic atomic orbitals, and bond orders are Wiberg–Mayer indices in similar orbitals.", "spin_orbit_coupling": "Only degenerate radicals' first-order lowering is counted, from their PBE0 orbitals, or for a free atom from the DFT code's built-in PBE atom."}, "check_against_measurements": "This reaction counts as unchecked, as the check had too few cases like it. On 36 measured main-group bond enthalpies (nearly all to H, halogens or alkyls, and none of them to Ga or In), ωB97M-V is off by a mean of 10 kJ/mol (3.1%), and passes the marks that were set beforehand.", "check_of_the_search": "Of 139 random reactions that were searched again, with 2.5 times the effort and other random starts, 0 of 263 species and 2 of 32 saddles came out over 4 kJ/mol lower. The largest fall in a barrier was 41 kJ/mol (13%). The reaction enthalpies moved by a mean of 0.1 kJ/mol (0.04%). That leaves out 1 whose repeat hadn't ended.", "products_less_reactants": {"enthalpy_at_298_K_kJ_per_mol": {"ωB97M-V": 423.3, "PBE0-D3(BJ)": 416.8, "r²SCAN-D4": 418.9, "ωB97M(2)": 436.2, "CCSD(T)": 436.6}, "agreement": "The 5 values agree on its sign. They span 20 kJ/mol, or 5% of ωB97M-V's.", "its_parts_kJ_per_mol": {"ωB97M-V electronic energy": 434.8, "spin–orbit shift": 0.0, "PBE0-D3(BJ) zero-point energy": -13.1, "heating to 298 K": 1.6}, "PBE0-D3(BJ)_entropy_at_298_K_J_per_mol_K": 218, "ωB97M-V_Gibbs_energy_at_1_bar_kJ_per_mol": {"298 K": 358, "500 K": 312, "700 K": 267}, "D3(BJ)_dispersion's_part_of_PBE0's_value_kJ_per_mol": 12.3}, "the_broken_bond_in_PBE0-D3(BJ)": {"ligand": "hfac", "binds": "by 2 of its 2 possible donor atoms", "distances_Å": {"Ga–O": [1.916, 1.916]}, "sum_of_those_bonds'_orders": 0.94, "ligand's_intrinsic_charge_e": -0.35, "ligand's_Bader_charge_e": -0.66, "electronic_energy_to_part_the_unrelaxed_fragments_kJ_per_mol": 467, "their_relaxation_afterwards_kJ_per_mol": {"the rest": -3, "the ligand": -37}}, "ceilings_on_the_rate": {"method": "A rough ceiling, as no path was searched: the equilibrium constant, times the rate at which the two products would rejoin if every collision of hard spheres 5 Å across did so, and at most kT/h. A barrier to rejoining, a change of spin or the need to line up makes the real rate lower, perhaps by powers of ten. It's the forward rate alone, in the high-pressure limit, so a small molecule at a reactor's pressure can be far slower, and a surface far faster. The rates aren't checked against measurements, and an error of 10 kJ/mol changes one 8-fold at 300 °C. The methods share their entropies, whose error can be tenfold too, and isn't in the spread.", "200 °C": {"log10_of_the_rate_per_s": {"ωB97M-V": -25.5, "PBE0-D3(BJ)": -24.8, "r²SCAN-D4": -25.1, "ωB97M(2)": -27.0, "CCSD(T)": -27.0}, "spread_across_methods_in_powers_of_ten": 2.2, "in_ωB97M-V": {"set_by": "the products' parting", "ΔH_kJ_per_mol": 422, "log10_of_the_prefactor_of_exp(−ΔH/RT)_per_s": 21.1}}, "300 °C": {"log10_of_the_rate_per_s": {"ωB97M-V": -17.4, "PBE0-D3(BJ)": -16.8, "r²SCAN-D4": -17.0, "ωB97M(2)": -18.5, "CCSD(T)": -18.6}, "spread_across_methods_in_powers_of_ten": 1.8, "in_ωB97M-V": {"set_by": "the products' parting", "ΔH_kJ_per_mol": 421, "log10_of_the_prefactor_of_exp(−ΔH/RT)_per_s": 21.0}}, "400 °C": {"log10_of_the_rate_per_s": {"ωB97M-V": -11.6, "PBE0-D3(BJ)": -11.1, "r²SCAN-D4": -11.3, "ωB97M(2)": -12.6, "CCSD(T)": -12.7}, "spread_across_methods_in_powers_of_ten": 1.5, "in_ωB97M-V": {"set_by": "the products' parting", "ΔH_kJ_per_mol": 420, "log10_of_the_prefactor_of_exp(−ΔH/RT)_per_s": 20.9}}}, "species": [{"species": "GaCl2(hfac)", "name": "dichloro(hexafluoroacetylacetonato)gallium", "formula": "C5HCl2F6GaO2", "spin": "singlet", "starts_relaxed": {"by the learned potential": 24, "by DFT, until clearly higher": 3}, "in_PBE0-D3(BJ)": {"bonds_to_the_centre": [{"ligand": "Cl", "count": 2, "distances_Å": {"Ga–Cl": 2.112}, "bond_order": 0.96, "relaxed_force_constant_N_per_m": 258, "ligand's_intrinsic_charge_e": -0.31}, {"ligand": "hfac", "count": 1, "binds": "by 2 of its 2 possible donor atoms", "distances_Å": {"Ga–O": [1.916, 1.916]}, "sum_of_those_bonds'_orders": 0.94, "ligand's_intrinsic_charge_e": -0.35}], "angles_degrees": {"Cl–Ga–Cl": [124], "Cl–Ga–O": [109], "O–Ga–O": [94]}, "centre's_charge_e": {"intrinsic": 0.98, "Bader": 1.8}, "dipole_moment_D": 2.99, "highest_filled_level_eV": -8.95, "orbital_gap_eV": 5.13, "zero_point_energy_kJ_per_mol": 185.5, "entropy_at_298_K_J_per_mol_K": 545, "strongest_harmonic_infrared_bands_[cm⁻¹,km/mol]": [[1217, 482], [1251, 514], [1279, 476], [1505, 268], [1697, 478]], "atoms_Å": "Ga 0.000 0.000 0.000; Cl 1.082 1.460 1.077; Cl -2.091 -0.255 0.156; F 2.028 0.768 -4.030; C 1.354 -0.375 -3.957; F 0.184 -0.219 -4.566; F 2.043 -1.311 -4.606; C 1.127 -0.748 -2.483; O 0.472 0.124 -1.853; C 1.634 -1.946 -1.998; C 1.456 -2.329 -0.676; C 2.039 -3.668 -0.193; F 2.679 -4.310 -1.167; F 1.059 -4.448 0.250; F 2.895 -3.453 0.799; O 0.851 -1.701 0.234; H 2.178 -2.594 -2.664"}}, {"species": "GaCl2", "name": "gallium dichloride", "formula": "Cl2Ga", "spin": "doublet", "⟨S²⟩_in_ωB97M-V": 0.754, "starts_relaxed": {"by the learned potential": 8, "by DFT, until clearly higher": 3}, "in_PBE0-D3(BJ)": {"bonds_to_the_centre": [{"ligand": "Cl", "count": 2, "distances_Å": {"Ga–Cl": 2.154}, "bond_order": 1.04, "relaxed_force_constant_N_per_m": 208, "ligand's_intrinsic_charge_e": -0.29}], "angles_degrees": {"Cl–Ga–Cl": [119]}, "centre's_charge_e": {"intrinsic": 0.58, "Bader": 1.1}, "centre's_intrinsic_spin_population": 0.69, "dipole_moment_D": 1.74, "highest_filled_level_eV": -7.15, "orbital_gap_eV": 2.98, "zero_point_energy_kJ_per_mol": 5.3, "entropy_at_298_K_J_per_mol_K": 302, "strongest_harmonic_infrared_bands_[cm⁻¹,km/mol]": [[113, 4], [363, 22], [412, 102]], "atoms_Å": "Ga 0.000 0.000 0.000; Cl -2.016 -0.518 0.554; Cl 1.107 -1.304 -1.309"}}, {"species": "hfac", "name": "the neutral radical of the hexafluoroacetylacetonato ligand", "formula": "C5HF6O2", "smiles": "[O]C(=CC(=O)C(F)(F)F)C(F)(F)F", "spin": "doublet", "⟨S²⟩_in_ωB97M-V": 0.775}], "run_times": ["search over shapes, conformers and spins, with the learned potential OrbMol-v2, 3 runs (3 to 17 atoms): 12 to 111 s each on 4 vCPUs (AMD EPYC).", "PBE0-D3(BJ) relaxations and vibrations, in the DFT code (17 atoms): 519 s on 16 vCPUs (AMD EPYC).", "single points in four functionals, with PBE0's charges and bond orders, in the DFT code (17 atoms): 142 s on 16 vCPUs (AMD EPYC).", "PBE0-D3(BJ) relaxations and vibrations, in the DFT code (3 atoms): 71 s on 4 vCPUs (AMD EPYC).", "single points in four functionals, with PBE0's charges and bond orders, in the DFT code (3 atoms): 21 s on 4 vCPUs (AMD EPYC).", "PBE0-D3(BJ) relaxations and vibrations, in the DFT code (14 atoms): 222 s on 8 vCPUs (AMD EPYC).", "single points in four functionals, with PBE0's charges and bond orders, in the DFT code (14 atoms): 73 s on 8 vCPUs (AMD EPYC).", "CCSD(T) in a triple-zeta basis, and MP2 in a quadruple-zeta one, in the DFT code (17 atoms): 61 s on one H200.", "CCSD(T) in a triple-zeta basis, and MP2 in a quadruple-zeta one, in the DFT code (3 atoms): 15 s on 4 vCPUs (AMD EPYC).", "CCSD(T) in a triple-zeta basis, and MP2 in a quadruple-zeta one, in the DFT code (14 atoms): 47 s on one H100.", "PBE0-D3(BJ) single points of the two unrelaxed fragments, in the DFT code (14 atoms): 24 s on 8 vCPUs (AMD EPYC)."]}